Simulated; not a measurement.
{"formula": "Sr2CoTaO6", "space_group": "Fm-3m", "property": "point defect", "of": {"defect": "O vacancy"}, "method": {"name": "HSE06 supercell at one k-point, with the atoms held where r²SCAN left them after a search in PBEsol, and corrected for its size", "program": "VASP 6.6.1, with our DFT code for the band gap and the permittivities, and pydefect 0.10.1 for the correction", "known_error": "Seven anion vacancies' levels were 0.5 eV from measured ones on average."}, "notes": ["Charges from +2 to 0 were calculated, in a supercell of 60 atoms whose images lie 9.5 Å apart. There, at one mean-value k-point, away from Γ, VASP relaxed seven defect structures with PBEsol, and then, with r²SCAN, the best at each charge that the defect held. A relaxation stops, often at its first step in the second functional, once it is predicted to gain under 4 meV more in the first or 8 meV in the second, and that gain is counted. One that runs out of steps may have up to 50 meV left. The size correction (after Kumagai and Oba) uses a static permittivity of 21.", "The host's Co may turn high-spin beside a defect, which wasn't sought, so lower states may have been missed.", "HSE06 may make the gap of a non-magnetic compound of Co far too wide, as it does pyrite's by over 1 eV, so levels may lie nearer one edge or both than is given.", "The remaining notes are on the crystal's structure and ground state.", "The gap in r²SCAN is typically 20 to 30% too narrow, by our tests."], "caution": "Some of these results are doubtful; see the notes after them.", "structure": {"cell": {"a": 7.765}, "sites": [["Sr", "8c", 0.25, 0.25, 0.25], ["Co", "4a", 0, 0, 0], ["Ta", "4b", 0.5, 0.5, 0.5], ["O", "24e", 0.2461, 0, 0]], "relaxed_in": "r²SCAN", "starting_structure": "a calculated one from the Open Quantum Materials Database"}, "values": {"host_band_gap_eV": 3.98, "stable_charges": [2, 1, 0], "further_charges_may_be_stable": true, "transition_levels": [{"charges": "+2/+1", "above_valence_band_eV": 1.6, "below_conduction_band_eV": 2.38}, {"charges": "+1/0", "above_valence_band_eV": 3.5, "below_conduction_band_eV": 0.48}]}, "ground_state": {"method": "r²SCAN", "program": "our DFT code", "energy_above_hull_meV_per_atom": 0, "magnetic_order": "none"}, "notes_on_the_results": {"notes": ["VASP then ran HSE06 on three of the defect's structures and on the perfect cell, with the atoms held. Those are the states that were stable in r²SCAN or might become so, and the hybrid hasn't tested any other charge. The valence-band top is the perfect cell's highest level, moved by r²SCAN's step from its k-point to the true top, and the gap of 4.0 eV is HSE06's by our DFT code. These values leave out spin–orbit coupling, which narrows the ground state's gap by 0.03 eV.", "As the Fermi level rises through the gap, the defect's charge goes from +2 to +1, then 0. (+2/+1) lies 1.60 eV above the valence-band top and 2.38 eV below the conduction-band bottom. (+1/0) lies 3.50 eV above the valence-band top and 0.48 eV below the conduction-band bottom. No negative state was found to be stable in the gap.", "Counting from the valence-band top, the study from r²SCAN's energies, in the same gap, has (+2/+1) at 1.87 eV; (+1/0) at 3.08 eV.", "At a charge of +2, its nearest Co (at first 1.91 Å away) moves about 0.1 Å outwards, and its nearest Ta (at first 1.97 Å away) moves about 0.2 Å outwards. At a charge of +1, with one unpaired electron and 86% of the atoms' spin on one Co, its nearest Co (at first 1.91 Å away) moves about 0.05 Å inwards, and its nearest Ta (at first 1.97 Å away) moves about 0.15 Å outwards. At a charge of 0, its nearest Co (at first 1.91 Å away) moves about 0.2 Å inwards, and its nearest Ta (at first 1.97 Å away) moves about 0.05 Å outwards.", "No run was made at a negative charge, since the search stops where PBEsol shows no level of the defect's own for more electrons, so such a state isn't ruled out."]}, "run_times": {"this_property": ["Our DFT code, r²SCAN single point (10 atoms, 5×5×5 k-mesh): 5 s on 4 vCPUs (AMD EPYC).", "Our DFT code, HSE06 single point with band energies (10 atoms, 5×5×5 k-mesh, bands at 1 k-point): 11 s on 16 vCPUs (AMD EPYC).", "Our DFT code, r²SCAN single point with band energies (10 atoms, 6×6×6 k-mesh, bands at 4 k-points): 6 s on 4 vCPUs (AMD EPYC).", "Our DFT code, r²SCAN DFPT Γ-point phonons, permittivity and Born charges with their ground state (10 atoms, 5×5×5 k-mesh, further k-points of its own for the field's response): 27 s on 16 vCPUs (AMD EPYC).", "pydefect, finite-size charge corrections, 8 runs: 2 to 3 s each on 4 vCPUs, summing to 18 s.", "Its runs, timed or not, include those on the perfect crystal, and the semilocal search for the defect's structures."]}}